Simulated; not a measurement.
{"property": "core-level binding energies and their shifts (XPS)", "surface": "bare C54-TiSi₂(001)", "species": "TiI4 (titanium tetraiodide), adsorbed whole. Its Ti is bonded to 2 Si and 2 Ti of the surface; 4 of its I are each bonded to 1 Ti of the surface.", "structure_from": "r²SCAN+rVV10 in our DFT code relaxed it, after a search with a learned potential. It's the lowest structure found in which the adsorbate stays whole, and its reactions, which may lead lower, weren't searched for. In that functional it lies at -5.40 eV from the clean slab and the free adsorbate.", "series": ["Core levels after adsorption of compounds of Ti on bare C54-TiSi₂(001), changing the ligands", "Core levels after adsorption of the compounds MI4 on bare C54-TiSi₂(001), changing the central atom M", "Core levels after adsorption of TiI4 on bare silicides and aluminides, changing the compound"], "slab": "The slab was cut from the bulk crystal, with 4 atomic layers. The lowest 2 are held at the bulk's places. Here its cell has 33 Ti, 64 Si and 4 I in all, on 1.57 nm², which makes 0.64 of the added species per nm². This four-layer slab takes a slight (2×1) distortion, which is calculated and not a measured one. The clean face is metastable, as a rearranged form of a slab of 96 atoms lies about 1.1 eV lower in r²SCAN+rVV10.", "definition": "A binding energy is the energy that takes one electron out of that atom's core shell, with the other electrons relaxed and the nuclei held, as in the main line of an X-ray photoelectron spectrum (XPS). It counts from the Fermi level. For a shift from a gas, the clean face's work function is added. A shift is this line less the other, so that a positive one is a higher binding energy. Its initial-state part is the change in the depth of the shell's Kohn–Sham level without a hole, and its final-state part is the rest, which is negative where the hole is better screened. Satellites, multiplets and vibrations are left out.", "method": "Plane-wave PAW DFT in VASP 6.6.1, in r²SCAN, RPBE and PBEsol, all on that one structure, with a cutoff of 450 eV, real-space projectors, Gaussian smearing of 0.15 eV, a Γ-centred 3×3 mesh, and the Coulomb kernel cut off across the vacuum. The PAW files are Ti_sv, Si_GW and I. Each energy is the difference of two self-consistent total energies, with and without the hole (ΔSCF). The hole is spherical and has no spin, and the rest of the core is frozen. The runs have no spin. The electron goes to the Fermi level. Our own classical correction, for a charge and its mirror image with the calculated dipole, takes out the repulsion of the hole's periodic images. Charges are Bader's, from critic2, and count the hole's own. They're only a rough guide to a shift, since a hole makes its atom's basin swell, and the border between two atoms of one element moves easily. So a species' gain of Bader electrons overstates what the hole draws from the slab, most of all where its atom is bonded to the surface. A bond here is a distance within about 0.4 Å of the sum of two covalent radii.", "scale": "The calculation gives only differences, so each functional is made to match one measured line of each element, which no shift depends on: Ti 2p3/2 at 453.8 eV from the Fermi level in titanium (as given by the X-Ray Data Booklet); I 3d5/2 at 627.56 eV in HI gas (as given by Beach, 1985); Si 2p3/2 at 107.1 eV in SiH4 gas (our estimate from the 107.3 eV that Ozaki et al., 2016 give for Si 2p, which we take for the doublet's centre).", "known_errors": "Our lab check was on faces of metals, clean and with atoms or small molecules. r²SCAN missed 19 measured shifts of the substrate's own top atoms by 0.07 eV on average, or 20% of their mean size (RPBE by 0.06 eV and PBEsol by 0.06 eV), and by 0.1 at most, and had the right sign in 15 of the 15 of 0.2 eV or more. It missed 34 binding energies by 0.20 eV on average, or 0.05% (RPBE by 0.26 eV and PBEsol by 0.27 eV), and by 0.7 at most. In a change of those from one species or surface to another it missed by 0.29 eV, or 23% of the changes' mean size. That met our own marks. It had no case like this one, with such a species on this sort of substrate, so these values' errors may be larger. A transition metal's own line in a compound is less sure: r²SCAN missed 6 measured shifts of Ti, Cr, Fe and Co between gases by 0.45 eV on average, or 18% (HSE06 by 0.30 eV). The scale of Ti is set in a metallic crystal, and carries over to other materials less well. On such scales r²SCAN's binding energies of gases were off from measurements by -0.1 to +0.1 eV for Sn, -1.2 to -0.3 eV for Ti, -1.1 to -0.3 eV for Cr, +0.3 to +0.4 eV for Fe and +0.2 to +0.9 eV for Co (at most 0.3%), and no other element was tested. A distance between such a line and another element's has that error too, and shifts between like compounds should be surer. On the molecules by which we chose the PAW files, r²SCAN's shifts differed on average from those of all-electron PySCF, whose whole core relaxes, by 0.09 eV for Ti (3%; 3 molecules; 0.10 eV in the final-state part alone), 0.05 eV for I (1%; 3 molecules; 0.32 eV in the final-state part alone) and 0.18 eV for Si (7%; 6 molecules; 0.11 eV in the final-state part alone). In tests on Al, Cu or Ru, a line moved by 0.02 eV on average and 0.07 at most with the holes twice as far apart, at the same coverage (6 holes, in PBEsol); by 0.01 eV on average and 0.02 at most with a finer k-mesh (6 holes, in PBEsol); by 0.04 eV on average and 0.14 at most with a cutoff of 600 eV and exact projectors (6 holes, in r²SCAN). At the top of a tall species the holes' distance moved one by 0.11 eV. No thicker slab of a metal was tested. No shift of a surface species from a free molecule was checked against measurements, and such a one also has the error of the face's vacuum level. The lines are for this coverage, and include the field of the species in the other cells. In three PBEsol tests outside metals, a quarter of the coverage moved a line by 0.14 to 0.37 eV, or 14 to 27% of the species' change to the vacuum level. A line also depends on its structure: bonds 0.02 Å shorter moved one molecule's Hf 4f by 0.22 eV.", "doubts_on_the_structure": ["It counts as whole, but has 2 I–Ti bonds stretched by over 18%, and so has gone part of the way to a reaction."], "substrate": {"about": "Its own lines are of a hole in a supercell of 108 atoms of the bulk crystal, at the slab's calculated lattice. The scales' crystals have lattices of their own, so even a pure metal's line can differ a little from the one that sets its scale.", "binding_energy_eV": {"Ti 2p3/2": {"r²SCAN": 453.35, "RPBE": 453.39, "PBEsol": 453.36}, "Si 2p3/2": {"r²SCAN": 98.97, "RPBE": 99.08, "PBEsol": 99.16}}, "clean_face's_work_function_eV": {"r²SCAN": 3.76, "RPBE": 3.66, "PBEsol": 3.84}, "work_function_with_the_species_in_r²SCAN_eV": 4.23}, "lines": [{"line": "Ti 2p3/2", "atom": "Ti1", "which_is": "Ti in TiI4, bonded to 4 I, and to 2 Si and 2 Ti of the surface", "atoms_like_it_with_itself": 1, "bond_lengths_ang": {"I": [2.73, 2.73, 3.06, 3.06], "surface Si": [2.49, 2.49], "surface Ti": [3.15, 3.15]}, "height_over_the_clean_face's_outermost_heavy_atom_ang": 2.1, "doubt": "So cases with and without spin compare poorly.", "binding_energy_eV": {"RPBE": 454.28, "PBEsol": 454.27}, "shifts": [{"from": "the substrate's own line", "eV": {"RPBE": 0.89, "PBEsol": 0.91}, "initial-state_part_in_r²SCAN_eV": 1.35, "final-state_part_in_r²SCAN_eV": -0.41}, {"from": "free TiI4's Ti bonded to 4 I", "eV": {"RPBE": -4.84, "PBEsol": -4.71}, "initial-state_part_in_r²SCAN_eV": -2.45, "final-state_part_in_r²SCAN_eV": -2.64}], "in_r²SCAN": {"bader_charge_without_and_with_the_hole_e": [1.3, 0.93], "species'_gain_of_bader_electrons_with_the_hole": 1.26, "correction_for_the_hole's_images_already_included_eV": 0.0}}, {"line": "I 3d5/2", "atom": "I2", "which_is": "I in TiI4, bonded to Ti, and to Ti of the surface", "atoms_like_it_with_itself": 4, "bond_lengths_ang": {"Ti": [3.06], "surface Ti": [2.9]}, "height_over_the_clean_face's_outermost_heavy_atom_ang": 2.7, "binding_energy_eV": {"r²SCAN": 619.56, "RPBE": 619.62, "PBEsol": 619.65}, "shifts": [{"from": "free TiI4's I bonded to Ti", "eV": {"r²SCAN": -2.83, "RPBE": -2.79, "PBEsol": -2.68}, "initial-state_part_in_r²SCAN_eV": -0.84, "final-state_part_in_r²SCAN_eV": -1.99}], "in_r²SCAN": {"bader_charge_without_and_with_the_hole_e": [-0.56, -0.03], "species'_gain_of_bader_electrons_with_the_hole": 0.6, "range_of_the_like_atoms'_initial-state_shifts_from_this_one_eV": [0.0, 0.19], "correction_for_the_hole's_images_already_included_eV": -0.01}}, {"line": "Ti 2p3/2", "atom": "Ti3", "which_is": "surface Ti bonded to 8 Si, and to I and Ti of the species", "atoms_like_it_with_itself": 2, "bond_lengths_ang": {"Si": "2.56 to 2.89", "species I": [2.8], "species Ti": [3.15]}, "height_over_the_clean_face's_outermost_heavy_atom_ang": 0.0, "binding_energy_eV": {"r²SCAN": 453.91, "RPBE": 453.9, "PBEsol": 453.87}, "shifts": [{"from": "the substrate's own line", "eV": {"r²SCAN": 0.56, "RPBE": 0.51, "PBEsol": 0.51}, "initial-state_part_in_r²SCAN_eV": 0.84, "final-state_part_in_r²SCAN_eV": -0.28}], "in_r²SCAN": {"bader_charge_without_and_with_the_hole_e": [1.28, 0.87], "correction_for_the_hole's_images_already_included_eV": 0.0}}, {"line": "Si 2p3/2", "atom": "Si4", "which_is": "surface Si bonded to Si and 4 Ti, and to Ti of the species", "atoms_like_it_with_itself": 2, "bond_lengths_ang": {"Si": [2.48], "Ti": [2.56, 2.65, 2.78, 2.82], "species Ti": [2.49]}, "height_over_the_clean_face's_outermost_heavy_atom_ang": 0.0, "binding_energy_eV": {"r²SCAN": 99.06, "RPBE": 99.15, "PBEsol": 99.24}, "shifts": [{"from": "the substrate's own line", "eV": {"r²SCAN": 0.08, "RPBE": 0.07, "PBEsol": 0.08}, "initial-state_part_in_r²SCAN_eV": 0.1, "final-state_part_in_r²SCAN_eV": -0.02}], "in_r²SCAN": {"bader_charge_without_and_with_the_hole_e": [-0.61, -1.13], "correction_for_the_hole's_images_already_included_eV": 0.0}}, {"line": "Ti 2p3/2", "atom": "Ti5", "which_is": "surface Ti bonded to 8 Si, and to I of the species", "atoms_like_it_with_itself": 2, "bond_lengths_ang": {"Si": "2.59 to 2.85", "species I": [2.9]}, "height_over_the_clean_face's_outermost_heavy_atom_ang": 0.0, "binding_energy_eV": {"r²SCAN": 453.99, "RPBE": 453.97, "PBEsol": 453.94}, "shifts": [{"from": "the substrate's own line", "eV": {"r²SCAN": 0.64, "RPBE": 0.58, "PBEsol": 0.58}, "initial-state_part_in_r²SCAN_eV": 1.02, "final-state_part_in_r²SCAN_eV": -0.38}], "in_r²SCAN": {"bader_charge_without_and_with_the_hole_e": [1.28, 0.88], "correction_for_the_hole's_images_already_included_eV": 0.0}}], "agreement_of_the_functionals": {"shifts_whose_sign_they_agree_on": 5, "shifts_whose_sign_they_disagree_on": 0, "other_shifts_within_0.1_eV_of_zero_in_one_or_more": 1, "their_mean_span": "0.12 eV, or 7% of the shifts' mean size"}, "clean_face's_top_atoms'_binding_energies_in_r²SCAN_eV": ["Si bonded to 2 Si and 4 Ti, 0.1 Å deep: 99.04", "Ti bonded to 8 Si, 0.1 Å deep: 453.74", "Ti bonded to 10 Si, 2.2 Å deep: 453.35", "Ti bonded to 10 Si, 2.1 Å deep: 453.68", "Si bonded to 2 Si and 5 Ti, 2.2 Å deep: 99.11"], "structure": {"about": "In Å, with z along the outward normal. The atoms with lines are numbered, and the rest of the species and the slab's nearest atoms follow.", "cell_ang": [[12.547, 0.0, 0.0], [-1.763, 12.492, 0.0], [0.0, 0.0, 20.0]], "atoms": ["Ti1 0.00 0.00 0.00", "I2 2.89 -0.83 0.60", "Ti3 -0.49 -2.32 -2.07", "Si4 1.30 -0.20 -2.11", "Ti5 -4.05 0.81 -2.05", "I -2.88 0.83 0.60", "I -0.70 -2.54 0.71", "I 0.70 2.54 0.71", "Si 0.91 1.02 -4.24", "Si -1.30 0.20 -2.11", "Ti 1.80 -1.57 -4.21", "Si -0.91 -1.02 -4.24", "Si -4.52 2.13 -4.23", "Si 0.00 -3.64 -4.25", "Si -3.21 -1.64 -2.22", "Si -3.60 -0.49 -4.28", "Ti 0.49 2.32 -2.07", "Si 3.21 1.64 -2.22", "Si 0.35 -4.85 -2.15", "Si -4.92 3.46 -2.10", "Si -6.77 1.46 -2.16", "Ti 4.05 -0.81 -2.05", "Si -2.31 3.02 -2.21", "Si -5.78 -1.46 -2.16", "Si -2.19 -4.62 -2.19", "Si 2.31 -3.02 -2.21", "Ti -2.71 -3.13 -4.22", "Ti -6.27 0.00 -4.22", "Ti -1.80 1.57 -4.21", "Si 3.60 0.49 -4.28"]}, "run_times": ["the ground state of a slab in VASP, in PBEsol and then RPBE and then r²SCAN (101 atoms): 2,380 s on 16 vCPUs (Intel Xeon).", "a core hole of a slab in VASP, in PBEsol and then RPBE and then r²SCAN, 5 runs (101 atoms): 3,686 to 4,501 s each on 16 vCPUs (AMD EPYC, Intel Xeon)."]}